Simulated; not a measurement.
{"formula": "Na3AgO2", "space_group": "Ibam", "property": "point defect", "of": {"defect": "interstitial Ag"}, "method": {"name": "HSE06 supercell at one k-point, with the atoms held where r²SCAN left them after a search in PBEsol, and corrected for its size", "program": "VASP 6.6.1, with our DFT code for the band gap and the permittivities, and pydefect 0.10.1 for the correction"}, "notes": ["Charges from +3 to −1 were calculated, in a supercell of 60 atoms whose images lie 10.2 Å apart. There, at one mean-value k-point, away from Γ, VASP relaxed ten defect structures with PBEsol, and then, with r²SCAN, the best at each charge that the defect held. A relaxation stops, often at its first step in the second functional, once it is predicted to gain under 4 meV more in the first or 8 meV in the second, and that gain is counted. One that runs out of steps may have up to 50 meV left. The size correction (after Kumagai and Oba) uses a static permittivity of 6.8 to 7.1 by axis.", "Where Ag has a partly filled d or f shell, its levels are less sure, since its structures and spins come from semilocal functionals, and a hybrid too can misplace such a shell.", "Only its likeliest places were calculated, so a lower one may have been missed. Only the nearest neighbours are listed, so longer bonds may be left out.", "The remaining notes are on the crystal's structure and ground state.", "r²SCAN puts Cu's and Ag's filled d levels too high, so such a compound's gap is typically 0.8 to 1.5 eV too narrow, and can close."], "caution": "Some of these results are doubtful; see the notes after them.", "values": {"host_band_gap_eV": 2.28, "stable_charges": [1, 0], "further_charges_may_be_stable": true, "transition_levels": [{"charges": "+1/0", "above_valence_band_eV": null, "below_conduction_band_eV": null}]}, "structure": {"cell": {"a": 5.432, "b": 10.843, "c": 5.882}, "sites": [["Na", "4a", 0, 0, 0.25], ["Na", "8g", 0, 0.2604, 0.25], ["Ag", "4d", 0.5, 0, 0], ["O", "8j", 0.2258, 0.1353, 0]], "relaxed_in": "r²SCAN", "starting_structure": "a measured one from the Crystallography Open Database"}, "ground_state": {"method": "r²SCAN", "program": "our DFT code", "energy_above_hull_meV_per_atom": 0, "magnetic_order": "none"}, "notes_on_the_results": {"notes": ["VASP then ran HSE06 on three of the defect's structures and on the perfect cell, with the atoms held. Those are the states that were stable in r²SCAN or might become so, with any other spin that lay lowest in PBEsol but that neither of the two could hold, and the hybrid hasn't tested any other charge. The valence-band top is the perfect cell's highest level, moved by r²SCAN's step from its k-point to the true top, and the gap of 2.3 eV is HSE06's by our DFT code.", "As the Fermi level rises through the gap, the defect's charge goes from +1 to 0. (+1/0) isn't settled: at a charge of 0, the study in r²SCAN, with self-interaction taken out, traps its electron, and the hybrid binds it less than that study does, and by under 0.6 eV if at all, on a structure from that study. It isn't known whether the defect can turn negative.", "Counting from the valence-band top, the study from r²SCAN's energies, in the same gap, has (+1/0) at 1.60 eV. That study's energy at a charge of 0 isn't plain r²SCAN's, whose self-interaction tends to spread a carrier. The trapped electron's energy is taken from its orbital, as calculated in the same structure without that carrier. Not all of that study's levels are settled.", "At a charge of +1, it has 2 O at 2.27 to 2.37 Å, 1 Ag at 2.51 Å and 6 Na at 2.52 to 2.64 Å.", "With self-interaction taken out, the study in r²SCAN traps an electron 0.68 eV from the conduction-band bottom, at a charge of 0. Methods can differ by half an eV or more on such a carrier, even on one structure.", "These further numbers aren't settled. A state at a charge of 0 isn't counted, since a carrier is bound less than in r²SCAN with its self-interaction taken out. If it is counted, then by HSE06's own states, at +1 and 0, (+1/0) lies 0.26 eV below the conduction-band bottom.", "No starting structure put a second electron into the first one's distortion, so a state with two may lie lower than any here, which would deepen its level or add one.", "The remaining notes are on the crystal's structure and ground state.", "Learned potentials relaxed some other structures of this formula and put them higher, and DFT didn't calculate them, so one may still be lower."], "on_the_method": {"known_error": "This sort of defect wasn't checked systematically, but donors' levels deeper than 0.1 eV were 0.3 eV from measured ones on average, and anion vacancies' 0.5 eV."}}, "run_times": {"this_property": ["Our DFT code, r²SCAN single point (12 atoms, 72 k-points): 8 s on 4 vCPUs (AMD EPYC).", "Our DFT code, HSE06 single point with band energies (12 atoms, 75 k-points, bands at 1 k-point): 37 s on 16 vCPUs (AMD EPYC).", "Our DFT code, r²SCAN single point with band energies (12 atoms, 135 k-points, bands at 4 k-points): 12 s on 4 vCPUs (AMD EPYC).", "Our DFT code, r²SCAN DFPT Γ-point phonons, permittivity and Born charges with their ground state (12 atoms, 96 k-points, further k-points of its own for the field's response): 38 s on 16 vCPUs (AMD EPYC).", "pydefect, finite-size charge corrections, 18 runs: 2 to 5 s each on 4 vCPUs, summing to 48 s.", "Its runs, timed or not, include those on the perfect crystal, and the semilocal search for the defect's structures."]}}